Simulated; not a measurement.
{"material": "amorphous Si₇₁N₁₈H₁₁ at 2.318 g/cm³", "family": "covalent amorphous films", "design": {"base": "Si", "second": "H", "second_percent": 11, "third": "N", "third_percent": 18, "fourth": null, "fourth_percent": 0, "packing": 95}, "nominal_atomic_percent": {"H": 11.0, "N": 18.0, "Si": 71.0}, "method": "One cell of this glass, which learned potentials quenched from the melt and DFT then relaxed. One cell's values scatter about the glass's. Springs hindered gas molecules from forming while it was hot, and where there is Si they also hinder any O from bonding to C or H. The density is an input. So fast a quench leaves far more dangling bonds than a real film has, and the composition may really crystallise or unmix. VASP then calculated the cells in r²SCAN+rVV10 at one k-point, without spin. A cell counts as relaxed if no force is over 0.15 eV/Å. A learned potential proposes how the ions follow a strain or a field, and directions in which it slides are pinned. That can leave one cell's modulus a fifth too high. The moduli are Voigt's averages, an upper bound. Neighbours are counted within 0.4 Å of the sum of their covalent radii but not across four-membered rings, and their means are over the atoms other than hydrogen. The mean bond length averages each kind of bond's median, and leaves out bonds to hydrogen. The formation energy is from the elements' crystals and molecules, whose runs had their own cutoff and k-meshes, with no correction. The electrons' responses are plain r²SCAN's. The spectrum is of independent electrons on a finer mesh, with the empty bands raised by HSE06's shift. The index is at 633 nm, from ε∞ in a finite field, with that spectrum's dispersion. A defect's absorption can pull a cell's index below √ε∞.", "check_against_measurements": {"summary": "Against measurements on deposited films, at their measured densities, this method's mean error, and its root-mean-square error in a change, were: Young's modulus 15% high and 31% (9 cases, and 4 with no value); index 31% high and 76% (10 cases, and 7 with no value); dielectric constant κ 4% low and 23% (13 cases, and 1 with no value). Over amorphous materials of all sorts, they were 1% high and 2% for 50 bond lengths, and 1% high and 13% for 53 coordination numbers. The index did no better than predicting no change. No formation energy or thermal conductivity was compared.", "properties": {"Young's modulus": {"bar": "missed, with an error in a change of 31%, against a bar of 22% and 143% for predicting no change", "least_change_taken_as_resolved": "37%"}, "dielectric constant κ": {"bar": "missed, with an error in a change of 23%, against a bar of 15% and 40% for predicting no change", "least_change_taken_as_resolved": "27%"}, "mean bond length": {"bar": "missed, with an error in a change of 2.7% among films, against a bar of 2% and 22% for predicting no change", "least_change_taken_as_resolved": "4%"}, "mean coordination number": {"bar": "missed, with an error in a change of 13% (15% among films), against a bar of 10% and 69% for predicting no change", "least_change_taken_as_resolved": "17%"}}, "failed": {"refractive index": "an error in a change of 76%, against a bar of 3.5% and 18% for predicting no change"}}, "atoms_in_the_cell": {"H": 12, "N": 20, "Si": 78}, "density_g_per_cm3": 2.318, "youngs_modulus_gpa": 124.259, "mean_coordination": 3.796, "mean_bond_length_angstrom": 2.183, "formation_energy_ev_per_atom": -0.089, "pressure_gpa": -1.999, "static_dielectric_constant": 12.784, "refractive_index": 3.768, "bulk_modulus_gpa": 75.03, "shear_modulus_gpa": 50.76, "electronic_dielectric_constant": 10.469, "hse06_gap_between_levels_at_gamma_ev": 1.242, "failures": [], "structure_from_the_learned_potential": {"cubic_cell_side_angstrom": 12.116, "positions_angstrom": {"H": [[1.317, 4.312, 8.757], [8.395, 7.677, 8.359], [1.148, 8.264, 11.018], [5.937, 8.531, 7.079], [1.212, 2.318, 6.596], [8.325, 4.172, 10.73], [2.296, 2.63, 7.906], [4.355, 11.176, 8.96], [1.496, 9.231, 8.027], [10.07, 8.245, 6.712], [0.218, 10.208, 9.764], [5.74, 5.553, 5.48]], "N": [[8.037, 10.62, 0.512], [2.371, 6.836, 5.275], [9.924, 9.696, 8.902], [10.719, 10.054, 11.674], [7.179, 7.549, 3.459], [0.851, 4.871, 6.29], [3.835, 4.507, 4.679], [0.908, 6.875, 8.436], [9.193, 8.277, 1.473], [6.497, 8.029, 0.714], [7.728, 5.659, 1.314], [11.701, 7.183, 5.173], [5.252, 6.462, 5.587], [7.745, 6.917, 6.121], [10.466, 2.462, 11.764], [6.559, 0.105, 9.844], [4.553, 10.27, 3.472], [3.3, 5.542, 7.49], [5.993, 6.196, 8.382], [3.198, 9.759, 6.178]], "Si": [[2.448, 8.571, 5.104], [5.12, 2.061, 7.038], [10.181, 6.812, 4.419], [11.086, 5.372, 10.87], [7.695, 7.387, 1.757], [11.014, 5.411, 1.207], [1.918, 11.919, 4.289], [5.51, 7.015, 3.745], [9.346, 11.091, 8.002], [7.011, 6.79, 9.771], [9.516, 2.498, 1.125], [6.512, 9.739, 0.292], [9.57, 9.911, 0.899], [2.158, 3.691, 11.919], [5.248, 11.055, 2.049], [0.262, 3.268, 5.97], [6.283, 4.83, 0.645], [8.66, 5.452, 5.78], [6.108, 3.217, 10.84], [8.683, 10.295, 5.756], [10.595, 7.44, 2.134], [3.584, 5.765, 5.815], [8.86, 4.165, 7.787], [2.644, 11.043, 11.223], [1.963, 10.444, 7.312], [3.938, 10.946, 5.043], [0.846, 10.88, 2.42], [5.695, 12.002, 6.395], [9.828, 8.104, 8.173], [11.898, 3.095, 10.901], [5.833, 11.078, 8.722], [0.623, 4.95, 2.819], [7.837, 0.274, 0.68], [4.157, 0.146, 0.367], [2.482, 1.867, 3.472], [11.28, 11.738, 11.473], [1.144, 0.004, 0.523], [9.524, 1.053, 11.202], [5.671, 6.838, 11.789], [11.695, 7.134, 9.398], [2.624, 1.769, 1.096], [10.807, 10.46, 4.815], [11.144, 9.376, 10.126], [11.077, 0.579, 7.628], [0.327, 11.621, 6.039], [3.418, 2.028, 8.651], [0.193, 8.716, 4.607], [0.131, 0.911, 9.627], [2.295, 12.086, 9.137], [8.082, 0.729, 9.211], [3.9, 3.75, 10.231], [10.29, 2.588, 6.778], [7.045, 2.786, 8.464], [8.919, 4.572, 2.011], [0.837, 6.021, 5.007], [3.886, 8.652, 3.289], [8.938, 5.268, 9.915], [1.515, 5.46, 7.835], [8.238, 8.033, 4.855], [9.088, 1.956, 4.859], [4.312, 5.782, 8.885], [6.122, 9.087, 10.016], [6.265, 7.103, 6.935], [4.149, 7.732, 10.27], [10.7, 11.315, 2.645], [6.743, 0.625, 2.76], [5.992, 2.91, 3.244], [10.538, 1.54, 3.018], [0.357, 2.799, 3.675], [7.984, 3.887, 4.096], [6.08, 0.883, 11.343], [2.546, 7.736, 1.514], [7.585, 0.115, 4.953], [2.483, 8.717, 11.5], [4.264, 2.819, 4.846], [0.52, 8.578, 2.29], [4.51, 4.886, 2.997], [2.592, 5.309, 1.577]]}}, "structure_relaxed_by_dft": {"cubic_cell_side_angstrom": 12.116, "positions_angstrom": {"H": [[1.336, 4.345, 8.858], [8.396, 7.689, 8.292], [1.181, 8.307, 10.996], [5.754, 8.441, 6.871], [1.196, 2.297, 6.665], [8.258, 4.206, 10.712], [2.311, 2.677, 7.915], [4.309, 11.201, 8.931], [1.521, 9.233, 8.071], [10.029, 8.306, 6.673], [0.214, 10.261, 9.797], [5.659, 5.328, 5.434]], "N": [[8.063, 10.695, 0.536], [2.345, 6.829, 5.332], [9.931, 9.697, 8.894], [10.714, 10.093, 11.687], [7.172, 7.485, 3.421], [0.756, 4.9, 6.402], [3.401, 4.302, 5.012], [0.901, 6.915, 8.534], [9.233, 8.325, 1.518], [6.593, 8.085, 0.642], [7.808, 5.701, 1.228], [11.698, 7.193, 5.236], [5.216, 6.263, 5.492], [7.707, 6.901, 6.088], [10.447, 2.474, 11.769], [6.524, 0.175, 9.825], [4.6, 10.175, 3.451], [3.254, 5.649, 7.577], [5.978, 6.187, 8.325], [3.214, 9.735, 6.179]], "Si": [[2.465, 8.535, 5.114], [5.111, 2.033, 7.083], [10.194, 6.837, 4.445], [11.068, 5.376, 10.903], [7.735, 7.409, 1.72], [11.044, 5.381, 1.259], [1.938, 11.875, 4.268], [5.514, 6.825, 3.657], [9.334, 11.103, 7.995], [7.058, 6.843, 9.66], [9.558, 2.477, 1.162], [6.546, 9.796, 0.257], [9.584, 9.959, 0.93], [2.134, 3.676, 11.922], [5.264, 11.047, 2.057], [0.271, 3.277, 6.045], [6.299, 4.976, 0.518], [8.643, 5.444, 5.755], [6.086, 3.262, 10.86], [8.68, 10.287, 5.732], [10.625, 7.437, 2.135], [3.5, 5.681, 5.876], [8.858, 4.171, 7.777], [2.667, 11.055, 11.229], [1.98, 10.431, 7.318], [3.96, 10.894, 5.016], [0.853, 10.831, 2.426], [5.699, 11.986, 6.386], [9.835, 8.108, 8.139], [11.908, 3.118, 10.92], [5.797, 11.138, 8.709], [0.692, 4.944, 2.888], [7.87, 0.363, 0.736], [4.181, 0.161, 0.379], [2.503, 1.825, 3.495], [11.288, 11.767, 11.505], [1.153, 12.094, 0.548], [9.545, 1.069, 11.168], [5.786, 6.942, 11.637], [11.658, 7.161, 9.442], [2.614, 1.751, 1.119], [10.818, 10.438, 4.828], [11.145, 9.405, 10.142], [11.079, 0.573, 7.636], [0.343, 11.619, 6.039], [3.409, 2.049, 8.682], [0.21, 8.7, 4.612], [0.126, 0.948, 9.64], [2.297, 12.105, 9.145], [8.069, 0.766, 9.195], [3.871, 3.774, 10.243], [10.287, 2.581, 6.805], [7.016, 2.817, 8.462], [8.894, 4.554, 1.978], [0.823, 6.008, 5.082], [3.915, 8.552, 3.288], [8.932, 5.275, 9.9], [1.487, 5.496, 7.917], [8.192, 8.017, 4.82], [9.109, 1.954, 4.875], [4.306, 5.835, 8.92], [6.174, 9.166, 9.942], [6.184, 7.025, 6.825], [4.202, 7.824, 10.217], [10.71, 11.307, 2.672], [6.692, 0.663, 2.796], [5.909, 2.889, 3.435], [10.599, 1.527, 3.062], [0.404, 2.799, 3.737], [7.993, 3.869, 4.079], [6.101, 0.93, 11.36], [2.574, 7.694, 1.489], [7.592, 0.122, 4.945], [2.527, 8.725, 11.488], [4.147, 2.827, 4.987], [0.556, 8.536, 2.297], [4.885, 4.777, 2.368], [2.637, 5.256, 1.572]]}}, "run_times": ["melt and quenches on learned NEPs in LAMMPS, and an anneal on PET-MAD-S 1.6, 6 runs (105 to 110 atoms): 2,527 to 6,731 s each on 4 vCPUs (AMD EPYC, Intel Xeon).", "r²SCAN+rVV10 relaxation in VASP, 6 runs (105 to 110 atoms): 352 to 1,519 s each on 16 vCPUs (AMD EPYC, Intel Xeon).", "r²SCAN response to a field in VASP, 3 runs (105 to 110 atoms): 828 to 2,725 s each on 16 vCPUs (AMD EPYC, Intel Xeon).", "r²SCAN+rVV10 force constants in VASP, 3 runs (105 to 110 atoms): 599 to 1,226 s each on 16 vCPUs (AMD EPYC, Intel Xeon).", "r²SCAN+rVV10 elastic constants in VASP, 6 runs (105 to 110 atoms): 981 to 1,305 s each on 16 vCPUs (AMD EPYC, Intel Xeon).", "HSE06 levels in VASP, 4 runs (105 to 110 atoms): 115 to 162 s each on 16 vCPUs (AMD EPYC, Intel Xeon).", "r²SCAN optical spectrum in VASP, 4 runs (105 to 110 atoms): 547 to 886 s each on 16 vCPUs (AMD EPYC, Intel Xeon).", "r²SCAN response to a field in VASP, with no result: 92 s on 16 vCPUs (AMD EPYC)."]}